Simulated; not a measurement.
{"formula": "B4C", "space_group": "R-3m", "property": "relaxed structure and ground state", "method": {"name": "BLYP", "program": "dft", "in_general": "The crystal is relaxed with density functional theory in a plane-wave PAW code, using BLYP, a GGA functional, with spin. DFT starts from a learned potential's guess (PET-MAD or PET-OMat) where that lies near the starting structure, and from the starting structure too where the guess goes far. A few collinear magnetic orders are tried wherever a moment survives, and the relaxation keeps the starting symmetry unless such an order lowers it. All this is at 0 K, for perfectly ordered crystals, without zero-point energy, spin–orbit coupling, a Hubbard U or long-range dispersion forces.", "caveats": ["This is the ideal B₁₂(CCC) structure that was first published. Real boron carbide has mostly B₁₁C icosahedra and C–B–C chains, and a model of that is calculated apart."]}, "structure": {"cell": {"a": 5.676, "c": 12.169}, "sites": [["B", "18h", 0.1081, 0.8919, 0.3862], ["B", "18h", 0.1666, 0.8334, 0.1405], ["C", "3a", 0, 0, 0], ["C", "6c", 0, 0, 0.1093]], "relaxed_in": "BLYP", "starting_structure": "a calculated one from the Materials Project", "before_relaxation": {"space_group": "R-3m", "cell": {"a": 5.634, "c": 12.077}, "sites": [["B", "18h", 0.108, 0.892, 0.3861], ["B", "18h", 0.1659, 0.8341, 0.1405], ["C", "3a", 0, 0, 0], ["C", "6c", 0, 0, 0.1099]]}}, "values": {"volume_Å3_per_atom": 7.55, "density_g_per_cm3": 2.43, "formation_energy_eV_per_atom": -0.05, "band_gap_eV": 1.67, "least_direct_gap_eV": 1.71, "magnetic_order": "none"}, "notes_on_the_results": {"notes": ["Relaxed B₄C: space group R-3m, 15 atoms in the primitive cell, 7.55 Å³ per atom, 2.43 g/cm³", "Neighbours: B1 has 6 B at 1.73 to 1.84 Å. B2 has 1 C at 1.68 Å and 5 B (2 at 1.76, 2 at 1.79 and 1 at 1.80 Å). C1 has 2 C at 1.33 Å (180° apart). C2 has 1 C at 1.33 Å and 3 B at 1.68 Å.", "Formation energy: −0.050 eV per atom, from α-rhombohedral B (space group R-3m) and graphite (space group P6_3/mmc).", "Magnetism: no moments survive from a start with parallel spins.", "Band gap (BLYP): 1.67 eV, indirect, from a point near k = (0.33, 0, 0.29) to a point near k = (0.54, 0, 0.21). At their nearest, the two edges' k-points lie 0.27 Å⁻¹ apart. The least direct gap is 1.71 eV, at the zone-boundary point k = (0.5, 0, 0.5). Here k is in the reciprocal axes of the conventional cell."]}, "run_times": {"this_calculation": ["The learned potential PET-MAD, first guess at the structure, which DFT may not use (15 atoms): 11 s on 4 vCPUs (AMD EPYC).", "BLYP single point, 2 runs (15 atoms): 2 s (7×7×7 k-mesh) and 3 s (80 k-points, spin-polarised) on 4 vCPUs (Intel Xeon).", "BLYP relaxation (15 atoms, 80 k-points, 6 steps): 6 s on 4 vCPUs (Intel Xeon).", "BLYP single point with band energies, 3 runs (15 atoms, 80 k-points): from 3 s (bands at 67 k-points) to 5 s (bands at 27 k-points) on 4 vCPUs (Intel Xeon), summing to 12 s.", "Together these used 2.3 vCPU-minutes."]}}